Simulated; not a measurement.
{"formula": "SiC", "space_group": "P6_3mc", "property": "point defect", "of": {"defect": "Ti on Si's site", "site": ["Si", "2a", 0, 0, 0]}, "method": {"name": "r²SCAN supercell at one k-point, searched from several starting structures in PBEsol, corrected for its size, and set against HSE06's band edges, with the energies of the states that are stable or nearly so from a larger supercell of 184 atoms", "program": "VASP 6.6.1, with our DFT code for the band edges and the permittivity, and pydefect 0.10.1 for the correction", "known_error": "This sort of defect wasn't checked systematically, but donors' levels deeper than 0.1 eV were 0.4 eV from measured ones on average, and anion vacancies' 0.6 eV; formation energies were 0.5 eV off for Schottky and Frenkel pairs, nearly all in halides, and a like calculation of neutral oxygen vacancies was 0.8 eV off; those tests had no larger supercell."}, "notes": ["Where Ti has a partly filled d or f shell, its levels are less sure, since r²SCAN misplaces such a shell.", "An electron that might trap itself beside it wasn't sought. Only the nearest neighbours are listed, so longer bonds may be left out. An element's sites are numbered in the order in which the structure lists them. HSE06 often makes so wide a gap too narrow, by a few tenths of an eV or, in the widest, by over 2 eV, so levels may lie further from one edge or both than is given, and one just inside the true gap may be missed. The edges' error also passes into the formation energies of charged states, and of those with a shallow or localised carrier.", "The remaining notes are on the crystal's structure and ground state.", "A crystal with this formula and space group has been made, but this one began from another, predicted structure, and needn't have the same arrangement of atoms.", "The gap in r²SCAN is typically 20 to 30% too narrow, by our tests."], "caution": "The crystal's structure or ground state is in some doubt; see the notes after the results.", "structure": {"cell": {"a": 3.078, "c": 10.076}, "sites": [["Si", "2a", 0, 0, 0], ["Si", "2b", "1/3", "2/3", 0.2501], ["C", "2a", 0, 0, 0.1874], ["C", "2b", "1/3", "2/3", 0.4381]], "relaxed_in": "r²SCAN", "starting_structure": "a calculated one from the Alexandria database"}, "values": {"host_band_gap_eV": 3.14, "stable_charges": [0], "transition_levels": [], "formation_energy_with_fermi_level_at_valence_band_top_eV": {"0": 2.33, "-1": 5.56, "-2": 9.59}, "formation_energy_with_fermi_level_in_mid_gap_eV": 2.33, "growth_for_these_energies": {"favours_the_defect": "most", "chemical_potentials_from_elements_at_0_K_eV": {"Ti": -1.5, "Si": -0.14}, "in_equilibrium_with": ["solid TiC from the Materials Project"]}}, "ground_state": {"method": "r²SCAN", "program": "our DFT code", "energy_above_hull_meV_per_atom": 0, "magnetic_order": "none"}, "notes_on_the_results": {"notes": ["Charges from +2 to −2 were calculated, in a supercell of 96 atoms whose images lie 10.1 Å apart. There, at one mean-value k-point, away from Γ, VASP relaxed 32 defect structures with PBEsol, and then, with r²SCAN, the best at each charge that the defect held. A relaxation stops, often at its first step in the second functional, once it is predicted to gain under 4 meV more in the first or 8 meV in the second, and that gain is counted. One that runs out of steps may have up to 50 meV left. The size correction (after Kumagai and Oba) uses a static permittivity of 9.8 to 10.4 by axis. Each of two sites of Si had its own search through the charges. The numbers here are for the site Si1, on which the defect costs least in r²SCAN, to within 0.1 eV, in mid-gap.", "Aligned by the mean electrostatic potential, HSE06's valence-band top lies 0.49 eV below r²SCAN's, and its conduction-band bottom 0.04 eV above r²SCAN's, whose gap is 2.61 eV with the supercell's settings. Unless it is said below, a deep level stays put while those edges move, so its depth changes by that edge's shift.", "With r²SCAN, VASP also relaxed the states that are stable or nearly so in a larger supercell, of 184 atoms whose images lie 13.0 Å apart, and corrected them likewise. That changed their energies by −0.03 eV at 0 and −0.09 eV at −1. The results include those changes, while the structures and any other state's energy are the first cell's. Counting from the valence-band top, the first cell alone gave no level in the gap.", "The defect is neutral at every Fermi level, with no level in the gap. No negative state was found to be stable in the gap (though the crossing (0/−1) lies only 0.09 eV inside the conduction band).", "At a charge of 0, it has 4 C at 2.00 Å, where Si had 4 C at 1.88 Å.", "The levels on the other site are only for information, and are from r²SCAN's energies in the first supercell, counted from HSE06's valence-band top. On Si2 it costs 0.11 eV more in mid-gap, and has no level in the gap.", "The remaining notes are on the crystal's structure and ground state.", "Another structure of this formula is level with the crystal within the error of its estimate. The estimate rests on a stored DFT result in VASP's r²SCAN, shifted by a fit to the scale of our DFT code's r²SCAN. Only the shift depends on a structure that a learned potential relaxed."]}, "run_times": {"this_property": ["Our DFT code, r²SCAN single point (8 atoms, 192 k-points): 10 s on 4 vCPUs (Intel Xeon).", "Our DFT code, HSE06 single point with band energies (8 atoms, 192 k-points, bands at 2 k-points): 10 s on 16 vCPUs (Intel Xeon).", "Our DFT code, r²SCAN single point with band energies (8 atoms, 300 k-points, bands at 4 k-points): 7 s on 4 vCPUs (Intel Xeon).", "Our DFT code, r²SCAN DFPT Γ-point phonons, permittivity and Born charges with their ground state (8 atoms, 192 k-points, 192-point k-mesh for the density and further k-points of its own for the field's response): 13 s on 16 vCPUs (Intel Xeon).", "pydefect, finite-size charge corrections, 37 runs: 2 to 4 s each on 4 vCPUs, summing to 1.7 min.", "Its runs, timed or not, include those on the perfect crystal, and any on an element, but not those behind its hull of competing phases."]}}